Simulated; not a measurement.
{"formula": "MgSiAs2", "space_group": "I-42d", "property": "point defect", "of": {"defect": "Si on Mg's site"}, "method": {"name": "HSE06 supercell at one k-point, with the atoms held where r²SCAN left them after a search in PBEsol, and corrected for its size", "program": "VASP 6.6.1, with our DFT code for the band gap and the permittivities, and pydefect 0.10.1 for the correction", "known_error": "This sort of defect wasn't checked systematically, but donors' levels deeper than 0.1 eV were 0.3 eV from measured ones on average, and anion vacancies' 0.5 eV."}, "notes": ["Charges from +2 to −2 were calculated, in a supercell of 48 atoms whose images lie 10.8 Å apart. There, at one k-point, VASP relaxed 15 defect structures with PBEsol, and then, with r²SCAN, the best at each charge that the defect held. A relaxation stops, often at its first step in the second functional, once it is predicted to gain under 4 meV more in the first or 8 meV in the second, and that gain is counted. One that runs out of steps may have up to 50 meV left. The size correction (after Kumagai and Oba) uses a static permittivity of 10.7 to 11.0 by axis.", "Only the nearest neighbours are listed, so longer bonds may be left out.", "The remaining notes are on the crystal's structure and ground state.", "The gap in r²SCAN is typically 20 to 30% too narrow, by our tests."], "caution": "Some of these results are doubtful; see the notes after them.", "values": {"host_band_gap_eV": 1.81, "stable_charges": [2, 1, 0], "transition_levels": [{"charges": "+2/+1", "above_valence_band_eV": 1.04, "below_conduction_band_eV": 0.77}, {"charges": "+1/0", "above_valence_band_eV": 1.27, "below_conduction_band_eV": 0.54}]}, "structure": {"cell": {"a": 5.917, "c": 10.686}, "sites": [["Mg", "4a", 0, 0, 0], ["Si", "4b", 0, 0, 0.5], ["As", "8d", 0.2865, 0.25, 0.125]], "relaxed_in": "r²SCAN", "starting_structure": "a calculated one from the Materials Project"}, "ground_state": {"method": "r²SCAN", "program": "our DFT code", "energy_above_hull_meV_per_atom": 0, "magnetic_order": "none"}, "notes_on_the_results": {"notes": ["VASP then ran HSE06 on four of the defect's structures and on the perfect cell, with the atoms held. Those are the states that were stable in r²SCAN or might become so, and the hybrid hasn't tested any other charge. The valence-band top is the perfect cell's highest level, moved by r²SCAN's step from its k-point to the true top, and the gap of 1.8 eV is HSE06's by our DFT code.", "As the Fermi level rises through the gap, the defect's charge goes from +2 to +1, then 0. (+2/+1) lies 1.04 eV above the valence-band top and 0.77 eV below the conduction-band bottom. (+1/0) lies 1.27 eV above the valence-band top and 0.54 eV below the conduction-band bottom. No negative state was found to be stable in the gap (though the crossing (0/−1) lies only 0.36 eV inside the conduction band).", "Counting from the valence-band top, the study from r²SCAN's energies, in the same gap, has (+2/+1) at 0.95 eV; (+1/0) at 1.24 eV.", "At a charge of +2, it has 4 As at 2.46 Å, where Mg had 4 As at 2.62 Å. At a charge of +1, with one unpaired electron and 62% of the atoms' spin on one Si and two As, it has 4 As at 2.48 Å, where Mg had 4 As at 2.62 Å. At a charge of 0, it has 4 As at 2.48 to 2.55 Å, where Mg had 4 As at 2.62 Å, and lies 0.3 Å off the site.", "The charge +1 is stable by only 0.11 eV, which is within this method's error, so it may not be stable at all."]}, "run_times": {"this_property": ["Our DFT code, r²SCAN single point (8 atoms, 75 k-points): 7 s on 4 vCPUs (Intel Xeon).", "Our DFT code, HSE06 single point with band energies (8 atoms, 75 k-points, bands at 3 k-points): 53 s on 16 vCPUs (Intel Xeon).", "Our DFT code, r²SCAN single point with band energies (8 atoms, 5×5×5 k-mesh, bands at 4 k-points): 11 s on 4 vCPUs (Intel Xeon).", "Our DFT code, r²SCAN DFPT Γ-point phonons, permittivity and Born charges with their ground state (8 atoms, 75 k-points, 144-point k-mesh for the field's response in a reduced basis): 3.8 min on 16 vCPUs (Intel Xeon).", "pydefect, finite-size charge corrections, 18 runs: 2 to 3 s each on 4 vCPUs, summing to 45 s.", "Its runs, timed or not, include those on the perfect crystal, and the semilocal search for the defect's structures."]}}